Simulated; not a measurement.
{"material": "Cu on H-terminated diamond(111)", "family": "contacts to diamond", "design": {"semiconductor": "diamond", "face": "(111)", "contact": "Cu", "termination": "H"}, "name": "Cu on H-terminated diamond(111)", "semiconductor": "diamond", "semiconductor_face": "(111)", "contact": "Cu", "contact_structure": "fcc", "contact_space_group": "Fm-3m", "spin": "none, so any magnetic order is left out", "terminating_element": "H", "segregated_element": null, "method": "Periodic cells of alternating semiconductor and contact, each with two interfaces and its own orientation of the contact, which takes the strain. The learned potential PET-MAD chose each cell's endings and arrangement. Our DFT code then relaxed all but the semiconductor's middle in r²SCAN (PAW, 480 eV). A barrier joins r²SCAN's Fermi level to the bulk's HSE06 band edges through the electrostatic potential in that middle, with spin–orbit coupling in the valence edge. It and the interface energy are means of the cell's two interfaces. The interface energy is against the bulk semiconductor and the strained contact, whose strain energy is the learned potential's, at the chemical potentials given, which are in the middle of any range that is left free, and against the pure element for any added atoms. That with no reservoir has each cell at the potentials that favour it least, of those that the two crystals allow. A relaxation has settled once its forces are under 0.12 eV/Å and the next step promises under 0.03 eV, or once they are under 0.35 eV/Å and two steps have gained under 0.03 eV.", "check_against_measurements": {"summary": "This method failed its comparison with measurements on such contacts. Against published hole barriers of 38 contacts on bare or terminated diamond, it was 0.62 eV off (root mean square), and 0.31 eV too high on average. The difference between two contacts or terminations was 0.66 eV off, which ties with the 0.67 eV of predicting none. Compounds and interface energies are unchecked. That comparison came before terminated faces were made to keep their order, and a rerun of most of those cases was no better. The calculated gap is 5.30 eV, against a measured 5.47 (as quoted by Baumann and Nemanich, Journal of Applied Physics 83, 2072, 1998). So these values are this method's, and aren't known to be a real contact's.", "properties": {}}, "notes": ["every interface is clean and at 0 K; the search lets the outer 3 to 4 Å of each crystal mix, which for a reactive metal can take up most or all of the contact, as that may be only 11 Å thick", "the search is short and can miss the lowest arrangement, and the barriers have no image lowering or band bending", "the k-mesh is shifted to leave out the zone's centre, so states at a band's very edge aren't sampled; a negative barrier means that the Fermi level lies in the band, and its size is rough", "VASP supplied the band edges' small steps from the k-mesh to the true extrema, and the spin–orbit shift", "each face has one terminating atom for each of its outer atoms, and the search favoured arrangements that keep that layer on it under the contact"], "caution": "Some of these results are doubtful; see the notes after them.", "electron_barrier_eV": 4.53, "hole_barrier_eV": 0.76, "hse06_band_gap_eV": 5.3, "interface_energy_J_per_m2": 0.48, "interface_energy_with_no_reservoir_J_per_m2": 0.48, "values_are": "means over the cells", "cells_without_a_result": 0, "barrier_standard_error_eV": 0.1, "barrier_standard_error_is": "from these cells' scatter", "chemical_potentials_against_the_elements_eV": {"C": 0.0, "Cu": 0.0}, "cells": [{"contact_face": "(111)", "contact_strains_percent": [-0.4, -0.4], "area_angstrom2": 22.0, "formula": "C80H8Cu28", "electron_barrier_eV": 4.45, "hole_barrier_eV": 0.84, "interface_energy_J_per_m2": 0.46, "k_mesh": [6, 6, 1], "largest_force_eV_per_angstrom": 0.331, "relaxation_settled": true, "thickest_mixed_layer_angstrom": 0.0, "contact_atoms": 28, "contact_atoms_over_3.6_angstrom_from_the_semiconductors": 20, "structure_from_the_learned_potential": {"lattice_angstrom": [[5.035, 0.0, 0.0], [-2.518, 4.361, 0.0], [-1.286, 0.714, 38.286]], "species": ["Cu", "Cu", "Cu", "Cu", "Cu", "Cu", "Cu", "Cu", "H", "H", "H", "H", "C", "C", "C", "C", "C", "C", "C", "C", "C", "C", "C", "C", "C", "C", "C", "C", "C", "C", "C", "C", "C", "C", "C", "C", "C", "C", "C", "C", "C", "C", "C", "C", "C", "C", "C", "C", "C", "C", "C", "C", "C", "C", "C", "C", "C", "C", "C", "C", "C", "C", "C", "C", "C", "C", "C", "C", "C", "C", "C", "C", "C", "C", "C", "C", "C", "C", "C", "C", "C", "C", "C", "C", "C", "C", "C", "C", "C", "C", "C", "C", "H", "H", "H", "H", "Cu", "Cu", "Cu", "Cu", "Cu", "Cu", "Cu", "Cu", "Cu", "Cu", "Cu", "Cu", "Cu", "Cu", "Cu", "Cu", "Cu", "Cu", "Cu", "Cu"], "cartesian_positions_angstrom": [[1.268, 3.649, -16.034], [2.527, 1.469, -16.034], [0.009, 1.469, -16.034], [-1.25, 3.649, -16.034], [1.269, 2.2, -13.983], [2.528, 0.019, -13.983], [5.046, 0.019, -13.983], [3.787, 2.2, -13.983], [2.529, 0.003, -11.614], [3.786, 2.179, -11.611], [1.274, 2.184, -11.613], [2.528, 4.367, -11.612], [2.533, 0.003, -10.504], [3.789, 2.182, -10.501], [1.272, 2.184, -10.503], [0.012, 0.004, -10.502], [0.012, 2.911, -10.019], [2.532, 2.912, -10.02], [1.274, 0.728, -10.021], [3.791, 0.729, -10.02], [0.011, 2.91, -8.473], [2.532, 2.908, -8.474], [1.269, 0.727, -8.474], [3.789, 0.727, -8.474], [-1.246, 3.635, -7.959], [0.011, 1.456, -7.963], [2.53, 1.454, -7.962], [1.272, 3.634, -7.961], [-1.249, 3.633, -6.418], [0.008, 1.453, -6.42], [2.524, 1.456, -6.42], [1.268, 3.637, -6.418], [1.266, 2.183, -5.906], [-1.251, 2.18, -5.907], [2.526, 0.002, -5.906], [0.012, -0.001, -5.905], [1.267, 2.181, -4.366], [-1.253, 2.182, -4.366], [2.522, 0.0, -4.367], [2.522, 4.362, -4.366], [1.264, 0.727, -3.853], [0.008, 2.908, -3.853], [3.781, 0.728, -3.852], [2.525, 2.909, -3.852], [1.259, 0.727, -2.313], [0.0, 2.907, -2.313], [3.777, 0.727, -2.313], [2.518, 2.907, -2.313], [2.518, 1.454, -1.799], [1.259, 3.634, -1.799], [0.0, 1.454, -1.799], [-1.259, 3.634, -1.799], [2.518, 1.454, -0.257], [1.259, 3.634, -0.257], [0.0, 1.454, -0.257], [-1.259, 3.634, -0.257], [-1.259, 2.18, 0.257], [-2.518, 4.361, 0.257], [1.259, 2.18, 0.257], [0.0, 4.361, 0.257], [-1.259, 2.18, 1.799], [-2.518, 4.361, 1.799], [1.259, 2.18, 1.799], [0.0, 4.361, 1.799], [0.0, 2.907, 2.313], [1.259, 0.727, 2.313], [2.518, 2.907, 2.313], [3.777, 0.727, 2.313], [-0.006, 2.907, 3.854], [1.253, 0.728, 3.854], [2.512, 2.91, 3.848], [3.773, 0.731, 3.852], [-1.265, 3.634, 4.367], [1.254, 3.638, 4.365], [2.513, 1.456, 4.363], [-0.005, 1.453, 4.363], [0.0, 1.457, 5.903], [1.259, 3.636, 5.907], [-1.259, 3.639, 5.907], [2.519, 1.457, 5.905], [2.516, 4.364, 6.422], [2.519, 0.003, 6.42], [1.259, 2.182, 6.423], [-1.258, 2.184, 6.423], [1.259, 2.187, 7.969], [2.519, 4.371, 7.971], [2.52, 0.007, 7.969], [3.776, 2.187, 7.97], [3.777, 0.733, 8.452], [1.262, 0.734, 8.449], [0.0, 2.914, 8.449], [2.517, 2.917, 8.448], [3.777, 0.73, 9.562], [1.262, 0.73, 9.559], [0.0, 2.918, 9.559], [2.518, 2.92, 9.558], [3.762, 0.723, 11.933], [2.503, 2.904, 11.933], [-0.015, 2.904, 11.933], [1.244, 0.723, 11.933], [1.245, 3.632, 13.983], [-0.014, 1.452, 13.983], [2.504, 1.452, 13.983], [-1.273, 3.632, 13.983], [5.02, -0.0, 16.049], [3.761, 2.18, 16.049], [2.502, -0.0, 16.049], [1.243, 2.18, 16.049], [3.76, 0.728, 18.119], [2.501, 2.908, 18.119], [1.242, 0.728, 18.119], [-0.017, 2.908, 18.119], [2.5, 1.455, 20.187], [1.242, 3.636, 20.187], [-0.017, 1.455, 20.187], [-1.276, 3.636, 20.187]]}, "structure_relaxed_in_r2scan": {"lattice_angstrom": [[5.035, 0.0, 0.0], [-2.518, 4.361, 0.0], [-1.258, 0.703, 38.415]], "species": ["Cu", "Cu", "Cu", "Cu", "Cu", "Cu", "Cu", "Cu", "H", "H", "H", "H", "C", "C", "C", "C", "C", "C", "C", "C", "C", "C", "C", "C", "C", "C", "C", "C", "C", "C", "C", "C", "C", "C", "C", "C", "C", "C", "C", "C", "C", "C", "C", "C", "C", "C", "C", "C", "C", "C", "C", "C", "C", "C", "C", "C", "C", "C", "C", "C", "C", "C", "C", "C", "C", "C", "C", "C", "C", "C", "C", "C", "C", "C", "C", "C", "C", "C", "C", "C", "C", "C", "C", "C", "C", "C", "C", "C", "C", "C", "C", "C", "H", "H", "H", "H", "Cu", "Cu", "Cu", "Cu", "Cu", "Cu", "Cu", "Cu", "Cu", "Cu", "Cu", "Cu", "Cu", "Cu", "Cu", "Cu", "Cu", "Cu", "Cu", "Cu"], "cartesian_positions_angstrom": [[1.268, 3.644, -16.116], [2.527, 1.463, -16.116], [0.009, 1.463, -16.116], [-1.25, 3.644, -16.116], [1.267, 2.19, -14.076], [2.526, 0.01, -14.076], [5.044, 0.01, -14.076], [3.785, 2.19, -14.076], [2.51, 0.0, -11.622], [3.771, 2.169, -11.622], [1.261, 2.181, -11.621], [2.508, 4.363, -11.623], [2.516, 0.002, -10.516], [3.776, 2.178, -10.515], [1.256, 2.179, -10.515], [-0.002, -0.001, -10.516], [-0.002, 2.908, -10.033], [2.516, 2.905, -10.033], [1.256, 0.726, -10.031], [3.776, 0.726, -10.034], [-0.005, 2.907, -8.484], [2.514, 2.909, -8.481], [1.258, 0.727, -8.48], [3.774, 0.727, -8.482], [-1.262, 3.634, -7.971], [-0.002, 1.455, -7.969], [2.516, 1.457, -7.964], [1.253, 3.633, -7.971], [-1.26, 3.634, -6.429], [-0.002, 1.454, -6.427], [2.517, 1.455, -6.422], [1.257, 3.635, -6.428], [1.256, 2.181, -5.909], [-1.259, 2.182, -5.911], [2.515, -0.0, -5.911], [-0.001, 0.0, -5.915], [1.256, 2.183, -4.368], [-1.256, 2.182, -4.37], [2.519, -0.0, -4.371], [2.524, 4.358, -4.375], [1.261, 0.729, -3.857], [-0.0, 2.909, -3.856], [3.781, 0.726, -3.859], [2.518, 2.905, -3.857], [1.259, 0.727, -2.313], [0.0, 2.907, -2.313], [3.777, 0.727, -2.313], [2.518, 2.907, -2.313], [2.518, 1.454, -1.799], [1.259, 3.634, -1.799], [0.0, 1.454, -1.799], [-1.259, 3.634, -1.799], [2.518, 1.454, -0.257], [1.259, 3.634, -0.257], [0.0, 1.454, -0.257], [-1.259, 3.634, -0.257], [-1.259, 2.18, 0.257], [-2.518, 4.361, 0.257], [1.259, 2.18, 0.257], [0.0, 4.361, 0.257], [-1.259, 2.18, 1.799], [-2.518, 4.361, 1.799], [1.259, 2.18, 1.799], [0.0, 4.361, 1.799], [0.0, 2.907, 2.313], [1.259, 0.727, 2.313], [2.518, 2.907, 2.313], [3.777, 0.727, 2.313], [0.001, 2.907, 3.853], [1.26, 0.727, 3.855], [2.518, 2.907, 3.857], [3.777, 0.727, 3.855], [-1.257, 3.633, 4.367], [1.258, 3.634, 4.367], [2.518, 1.453, 4.365], [0.001, 1.453, 4.368], [-0.0, 1.453, 5.912], [1.26, 3.636, 5.91], [-1.261, 3.637, 5.911], [2.515, 1.452, 5.908], [2.516, 4.36, 6.43], [2.518, -0.0, 6.422], [1.26, 2.183, 6.426], [-1.262, 2.182, 6.421], [1.26, 2.18, 7.978], [2.519, 4.363, 7.98], [2.519, 0.002, 7.975], [3.778, 2.18, 7.972], [3.775, 0.728, 8.459], [1.262, 0.726, 8.46], [0.0, 2.91, 8.453], [2.52, 2.907, 8.455], [3.771, 0.726, 9.568], [1.262, 0.725, 9.569], [0.006, 2.913, 9.562], [2.516, 2.903, 9.564], [3.76, 0.728, 12.014], [2.502, 2.908, 12.014], [-0.016, 2.908, 12.014], [1.243, 0.728, 12.014], [1.241, 3.636, 14.052], [-0.017, 1.456, 14.052], [2.5, 1.456, 14.052], [-1.276, 3.636, 14.052], [5.029, -0.005, 16.108], [3.77, 2.176, 16.108], [2.511, -0.005, 16.108], [1.252, 2.176, 16.108], [3.772, 0.721, 18.174], [2.514, 2.901, 18.174], [1.255, 0.721, 18.174], [-0.004, 2.901, 18.174], [2.516, 1.446, 20.24], [1.257, 3.626, 20.24], [-0.001, 1.446, 20.24], [-1.26, 3.626, 20.24]]}}, {"contact_face": "(111)", "contact_strains_percent": [-0.4, -0.4], "area_angstrom2": 22.0, "formula": "C88H8Cu28", "electron_barrier_eV": 4.41, "hole_barrier_eV": 0.88, "interface_energy_J_per_m2": 0.46, "k_mesh": [6, 6, 1], "largest_force_eV_per_angstrom": 0.323, "relaxation_settled": true, "thickest_mixed_layer_angstrom": 0.0, "contact_atoms": 28, "contact_atoms_over_3.6_angstrom_from_the_semiconductors": 20, "structure_from_the_learned_potential": {"lattice_angstrom": [[5.035, 0.0, 0.0], [-2.518, 4.361, 0.0], [-1.293, -0.761, 40.341]], "species": ["Cu", "Cu", "Cu", "Cu", "Cu", "Cu", "Cu", "Cu", "H", "H", "H", "H", "C", "C", "C", "C", "C", "C", "C", "C", "C", "C", "C", "C", "C", "C", "C", "C", "C", "C", "C", "C", "C", "C", "C", "C", "C", "C", "C", "C", "C", "C", "C", "C", "C", "C", "C", "C", "C", "C", "C", "C", "C", "C", "C", "C", "C", "C", "C", "C", "C", "C", "C", "C", "C", "C", "C", "C", "C", "C", "C", "C", "C", "C", "C", "C", "C", "C", "C", "C", "C", "C", "C", "C", "C", "C", "C", "C", "C", "C", "C", "C", "C", "C", "C", "C", "C", "C", "C", "C", "H", "H", "H", "H", "Cu", "Cu", "Cu", "Cu", "Cu", "Cu", "Cu", "Cu", "Cu", "Cu", "Cu", "Cu", "Cu", "Cu", "Cu", "Cu", "Cu", "Cu", "Cu", "Cu"], "cartesian_positions_angstrom": [[0.01, 2.928, -16.033], [2.528, 2.928, -16.033], [1.269, 0.748, -16.033], [3.787, 0.748, -16.033], [1.27, 2.2, -13.982], [5.046, 0.019, -13.982], [2.529, 0.019, -13.982], [3.788, 2.2, -13.982], [2.516, -0.005, -11.614], [1.252, 2.181, -11.615], [-0.004, 0.009, -11.614], [-1.263, 2.18, -11.617], [2.518, -0.001, -10.505], [1.259, 2.181, -10.506], [-1.26, 2.181, -10.507], [0.001, 0.002, -10.505], [0.001, 2.905, -10.023], [2.519, 2.908, -10.022], [3.777, 0.727, -10.022], [1.26, 0.728, -10.02], [0.0, 2.904, -8.478], [2.52, 2.907, -8.478], [3.778, 0.725, -8.476], [1.26, 0.725, -8.475], [-1.256, 3.634, -7.963], [0.0, 1.452, -7.964], [1.259, 3.631, -7.966], [2.52, 1.453, -7.964], [2.517, 1.454, -6.42], [-1.26, 3.632, -6.419], [1.259, 3.631, -6.422], [-0.0, 1.45, -6.421], [2.518, -0.002, -5.909], [-1.259, 2.179, -5.909], [1.257, 2.177, -5.906], [2.516, 4.357, -5.908], [1.259, 2.181, -4.367], [-1.26, 2.183, -4.37], [0.001, 4.362, -4.367], [-2.519, 4.361, -4.37], [1.259, 0.725, -3.858], [-0.001, 2.909, -3.859], [3.776, 0.729, -3.856], [2.517, 2.909, -3.854], [1.259, 0.727, -2.313], [0.0, 2.907, -2.313], [3.777, 0.727, -2.313], [2.518, 2.907, -2.313], [2.518, 1.454, -1.799], [1.259, 3.634, -1.799], [0.0, 1.454, -1.799], [-1.259, 3.634, -1.799], [2.518, 1.454, -0.257], [1.259, 3.634, -0.257], [0.0, 1.454, -0.257], [-1.259, 3.634, -0.257], [-1.259, 2.18, 0.257], [-2.518, 4.361, 0.257], [1.259, 2.18, 0.257], [0.0, 4.361, 0.257], [-1.259, 2.18, 1.799], [-2.518, 4.361, 1.799], [1.259, 2.18, 1.799], [0.0, 4.361, 1.799], [0.0, 2.907, 2.313], [1.259, 0.727, 2.313], [2.518, 2.907, 2.313], [3.777, 0.727, 2.313], [0.0, 2.906, 3.857], [1.258, 0.727, 3.858], [2.516, 2.905, 3.857], [3.776, 0.725, 3.856], [-1.259, 3.633, 4.367], [2.518, 1.453, 4.367], [-0.0, 1.454, 4.369], [1.259, 3.632, 4.37], [-1.256, 3.634, 5.906], [0.001, 1.452, 5.909], [2.519, 1.452, 5.905], [1.258, 3.636, 5.909], [2.519, 4.359, 6.418], [0.001, 4.363, 6.426], [3.776, 2.179, 6.418], [1.261, 2.179, 6.413], [-2.522, 4.362, 7.961], [2.514, 0.002, 7.969], [-1.263, 2.179, 7.962], [1.253, 2.182, 7.959], [-0.005, 2.905, 8.475], [1.254, 0.731, 8.477], [3.774, 0.728, 8.483], [2.512, 2.906, 8.474], [1.256, 0.732, 10.022], [-0.001, 2.91, 10.022], [3.773, 0.731, 10.026], [2.517, 2.911, 10.019], [-1.261, 3.634, 10.503], [1.258, 3.635, 10.504], [-0.003, 1.456, 10.507], [2.512, 1.457, 10.505], [-1.255, 3.63, 11.612], [1.254, 3.631, 11.613], [-0.002, 1.455, 11.617], [2.51, 1.457, 11.615], [-1.277, 3.632, 13.987], [2.5, 1.452, 13.987], [1.241, 3.632, 13.987], [-0.018, 1.452, 13.987], [2.498, 2.905, 16.038], [1.239, 0.725, 16.038], [3.756, 0.725, 16.038], [-0.02, 2.905, 16.038], [2.496, -0.005, 18.104], [1.237, 2.176, 18.104], [5.014, -0.005, 18.104], [3.755, 2.176, 18.104], [-1.281, 3.626, 20.174], [-0.022, 1.446, 20.174], [1.236, 3.626, 20.174], [2.495, 1.446, 20.174], [2.495, 2.897, 22.242], [3.754, 0.716, 22.242], [-0.023, 2.897, 22.242], [1.236, 0.716, 22.242]]}, "structure_relaxed_in_r2scan": {"lattice_angstrom": [[5.035, 0.0, 0.0], [-2.518, 4.361, 0.0], [-1.307, -0.718, 40.402]], "species": ["Cu", "Cu", "Cu", "Cu", "Cu", "Cu", "Cu", "Cu", "H", "H", "H", "H", "C", "C", "C", "C", "C", "C", "C", "C", "C", "C", "C", "C", "C", "C", "C", "C", "C", "C", "C", "C", "C", "C", "C", "C", "C", "C", "C", "C", "C", "C", "C", "C", "C", "C", "C", "C", "C", "C", "C", "C", "C", "C", "C", "C", "C", "C", "C", "C", "C", "C", "C", "C", "C", "C", "C", "C", "C", "C", "C", "C", "C", "C", "C", "C", "C", "C", "C", "C", "C", "C", "C", "C", "C", "C", "C", "C", "C", "C", "C", "C", "C", "C", "C", "C", "C", "C", "C", "C", "H", "H", "H", "H", "Cu", "Cu", "Cu", "Cu", "Cu", "Cu", "Cu", "Cu", "Cu", "Cu", "Cu", "Cu", "Cu", "Cu", "Cu", "Cu", "Cu", "Cu", "Cu", "Cu"], "cartesian_positions_angstrom": [[0.014, 2.916, -16.096], [2.532, 2.916, -16.096], [1.273, 0.736, -16.096], [3.79, 0.736, -16.096], [1.273, 2.189, -14.057], [5.05, 0.008, -14.057], [2.532, 0.008, -14.057], [3.791, 2.189, -14.057], [2.518, 0.002, -11.616], [1.261, 2.175, -11.612], [0.003, 0.001, -11.616], [-1.255, 2.181, -11.619], [2.517, -0.002, -10.51], [1.258, 2.176, -10.506], [-1.261, 2.18, -10.513], [-0.0, 0.002, -10.51], [-0.002, 2.905, -10.027], [2.516, 2.908, -10.029], [3.775, 0.728, -10.029], [1.258, 0.724, -10.027], [0.001, 2.909, -8.474], [2.517, 2.906, -8.472], [3.774, 0.723, -8.474], [1.261, 0.729, -8.472], [-1.258, 3.634, -7.962], [-0.002, 1.454, -7.964], [1.258, 3.633, -7.958], [2.52, 1.453, -7.956], [2.517, 1.457, -6.418], [-1.259, 3.635, -6.422], [1.259, 3.634, -6.419], [-0.001, 1.451, -6.42], [2.518, 0.002, -5.907], [-1.259, 2.182, -5.907], [1.257, 2.181, -5.905], [2.518, 4.358, -5.909], [1.259, 2.177, -4.362], [-1.26, 2.186, -4.364], [0.005, 4.359, -4.362], [-2.519, 4.362, -4.367], [1.26, 0.722, -3.851], [0.001, 2.905, -3.849], [3.778, 0.733, -3.852], [2.516, 2.909, -3.851], [1.259, 0.727, -2.313], [0.0, 2.907, -2.313], [3.777, 0.727, -2.313], [2.518, 2.907, -2.313], [2.518, 1.454, -1.799], [1.259, 3.634, -1.799], [0.0, 1.454, -1.799], [-1.259, 3.634, -1.799], [2.518, 1.454, -0.257], [1.259, 3.634, -0.257], [0.0, 1.454, -0.257], [-1.259, 3.634, -0.257], [-1.259, 2.18, 0.257], [-2.518, 4.361, 0.257], [1.259, 2.18, 0.257], [0.0, 4.361, 0.257], [-1.259, 2.18, 1.799], [-2.518, 4.361, 1.799], [1.259, 2.18, 1.799], [0.0, 4.361, 1.799], [0.0, 2.907, 2.313], [1.259, 0.727, 2.313], [2.518, 2.907, 2.313], [3.777, 0.727, 2.313], [0.0, 2.909, 3.854], [1.254, 0.727, 3.851], [2.519, 2.91, 3.85], [3.776, 0.727, 3.85], [-1.26, 3.635, 4.361], [2.515, 1.455, 4.362], [-0.003, 1.455, 4.365], [1.261, 3.635, 4.361], [-1.26, 3.634, 5.904], [-0.002, 1.452, 5.906], [2.518, 1.457, 5.906], [1.259, 3.636, 5.903], [2.516, 4.362, 6.419], [-0.0, 4.364, 6.414], [3.777, 2.181, 6.419], [1.256, 2.182, 6.412], [-2.518, 4.362, 7.959], [2.517, 0.0, 7.954], [-1.259, 2.182, 7.959], [1.258, 2.182, 7.955], [-0.001, 2.91, 8.469], [1.259, 0.727, 8.468], [3.775, 0.727, 8.468], [2.518, 2.91, 8.469], [1.258, 0.725, 10.024], [0.0, 2.906, 10.023], [3.778, 0.727, 10.024], [2.523, 2.908, 10.024], [-1.255, 3.636, 10.508], [1.26, 3.634, 10.503], [0.002, 1.455, 10.504], [2.517, 1.454, 10.502], [-1.255, 3.642, 11.617], [1.26, 3.635, 11.612], [0.006, 1.458, 11.613], [2.515, 1.454, 11.61], [-1.267, 3.638, 14.026], [2.51, 1.458, 14.026], [1.251, 3.638, 14.025], [-0.008, 1.458, 14.025], [2.51, 2.911, 16.062], [1.251, 0.73, 16.062], [3.769, 0.73, 16.062], [-0.007, 2.911, 16.061], [2.499, 0.01, 18.117], [1.24, 2.19, 18.117], [5.017, 0.01, 18.117], [3.758, 2.19, 18.117], [-1.279, 3.644, 20.182], [-0.02, 1.463, 20.182], [1.239, 3.644, 20.182], [2.498, 1.463, 20.182], [2.496, 2.918, 22.248], [3.754, 0.737, 22.248], [-0.022, 2.918, 22.248], [1.237, 0.737, 22.248]]}}, {"contact_face": "(111)", "contact_strains_percent": [-0.4, -0.4], "area_angstrom2": 38.4, "formula": "C126H14Cu49", "electron_barrier_eV": 4.73, "hole_barrier_eV": 0.57, "interface_energy_J_per_m2": 0.51, "k_mesh": [6, 6, 1], "largest_force_eV_per_angstrom": 0.183, "relaxation_settled": true, "thickest_mixed_layer_angstrom": 0.0, "contact_atoms": 49, "contact_atoms_over_3.6_angstrom_from_the_semiconductors": 49, "structure_from_the_learned_potential": {"lattice_angstrom": [[-1.259, 6.541, 0.0], [-5.035, -4.361, 0.0], [-0.969, 2.984, 37.022]], "species": ["Cu", "Cu", "Cu", "Cu", "Cu", "Cu", "Cu", "Cu", "Cu", "Cu", "Cu", "Cu", "Cu", "Cu", "H", "H", "H", "H", "H", "H", "H", "C", "C", "C", "C", "C", "C", "C", "C", "C", "C", "C", "C", "C", "C", "C", "C", "C", "C", "C", "C", "C", "C", "C", "C", "C", "C", "C", "C", "C", "C", "C", "C", "C", "C", "C", "C", "C", "C", "C", "C", "C", "C", "C", "C", "C", "C", "C", "C", "C", "C", "C", "C", "C", "C", "C", "C", "C", "C", "C", "C", "C", "C", "C", "C", "C", "C", "C", "C", "C", "C", "C", "C", "C", "C", "C", "C", "C", "C", "C", "C", "C", "C", "C", "C", "C", "C", "C", "C", "C", "C", "C", "C", "C", "C", "C", "C", "C", "C", "C", "C", "C", "C", "C", "C", "C", "C", "C", "C", "C", "C", "C", "C", "C", "C", "C", "C", "C", "C", "C", "C", "C", "C", "C", "C", "C", "C", "H", "H", "H", "H", "H", "H", "H", "Cu", "Cu", "Cu", "Cu", "Cu", "Cu", "Cu", "Cu", "Cu", "Cu", "Cu", "Cu", "Cu", "Cu", "Cu", "Cu", "Cu", "Cu", "Cu", "Cu", "Cu", "Cu", "Cu", "Cu", "Cu", "Cu", "Cu", "Cu", "Cu", "Cu", "Cu", "Cu", "Cu", "Cu", "Cu"], "cartesian_positions_angstrom": [[-5.886, 0.512, -14.37], [-1.211, 2.381, -14.37], [-3.549, 1.446, -14.369], [-1.571, -0.112, -14.368], [-4.268, -3.537, -14.369], [-3.19, 3.939, -14.368], [-3.908, -1.046, -14.367], [-1.39, 6.222, -12.314], [-2.108, 1.24, -12.314], [-1.749, 3.731, -12.314], [-4.087, 2.797, -12.312], [-4.447, 0.306, -12.312], [-4.807, -2.188, -12.312], [-2.468, -1.252, -12.304], [-5.036, -1.447, -9.557], [-1.257, 0.724, -9.556], [-3.781, 0.738, -9.557], [-2.518, -1.44, -9.553], [-1.262, 5.102, -9.552], [-5.032, 2.914, -9.554], [-2.516, 2.914, -9.554], [-1.262, 0.728, -8.454], [-5.034, -1.448, -8.455], [-1.262, 5.094, -8.451], [-2.519, -1.448, -8.449], [-3.781, 0.73, -8.454], [-5.038, 2.909, -8.453], [-2.519, 2.912, -8.452], [-3.777, -0.722, -7.968], [-5.038, 1.456, -7.967], [-2.521, 1.456, -7.969], [-1.261, -0.725, -7.967], [-5.038, -2.903, -7.97], [-3.78, 3.639, -7.969], [-1.258, 3.639, -7.969], [-5.037, 1.458, -6.421], [-2.52, 1.458, -6.423], [-3.775, -0.723, -6.421], [-1.258, -0.723, -6.42], [-5.036, -2.908, -6.424], [-1.258, 3.638, -6.422], [-3.775, 3.636, -6.422], [-1.259, 2.182, -5.907], [-3.778, 2.183, -5.91], [-6.295, 2.181, -5.907], [-2.516, 0.004, -5.91], [-3.777, -2.178, -5.907], [-2.517, 4.366, -5.908], [-5.034, 0.005, -5.909], [-1.26, 2.185, -4.366], [-3.778, 2.185, -4.367], [-6.296, 2.183, -4.366], [-2.521, 0.003, -4.369], [-2.52, 4.365, -4.368], [-3.776, -2.177, -4.366], [-5.039, 0.002, -4.369], [-5.035, -1.451, -3.856], [-1.26, 5.089, -3.854], [-3.781, 0.728, -3.853], [-5.037, 2.914, -3.851], [-1.263, 0.732, -3.853], [-2.517, 2.912, -3.853], [-2.519, -1.451, -3.856], [-5.036, -1.454, -2.313], [-1.259, 5.088, -2.313], [-3.777, 0.727, -2.313], [-5.036, 2.907, -2.313], [-1.259, 0.727, -2.313], [-2.518, 2.907, -2.313], [-2.518, -1.454, -2.313], [-3.777, -0.727, -1.799], [-5.036, 1.454, -1.799], [-2.518, 1.454, -1.799], [-3.777, 3.634, -1.799], [-5.036, -2.907, -1.799], [-1.259, 3.634, -1.799], [-1.259, -0.727, -1.799], [-3.777, -0.727, -0.257], [-5.036, 1.454, -0.257], [-2.518, 1.454, -0.257], [-3.777, 3.634, -0.257], [-5.036, -2.907, -0.257], [-1.259, 3.634, -0.257], [-1.259, -0.727, -0.257], [-2.518, 0.0, 0.257], [-3.777, 2.18, 0.257], [-1.259, 2.18, 0.257], [-2.518, 4.361, 0.257], [-3.777, -2.18, 0.257], [-5.036, 0.0, 0.257], [-1.259, 6.541, 0.257], [-2.518, 0.0, 1.799], [-3.777, 2.18, 1.799], [-1.259, 2.18, 1.799], [-2.518, 4.361, 1.799], [-3.777, -2.18, 1.799], [-5.036, 0.0, 1.799], [-1.259, 6.541, 1.799], [-1.259, 0.727, 2.313], [-2.518, 2.907, 2.313], [-5.036, -1.454, 2.313], [-1.259, 5.088, 2.313], [-2.518, -1.454, 2.313], [-3.777, 0.727, 2.313], [-5.036, 2.907, 2.313], [-1.257, 0.724, 3.854], [-2.515, 2.906, 3.854], [-5.033, -1.454, 3.85], [-1.255, 5.086, 3.855], [-2.515, -1.459, 3.854], [-3.774, 0.726, 3.852], [-5.032, 2.903, 3.854], [-2.515, 1.452, 4.365], [-3.773, 3.63, 4.366], [-3.774, -0.729, 4.362], [-1.255, 3.631, 4.366], [-1.257, -0.73, 4.365], [-5.031, 1.45, 4.369], [-5.034, -2.907, 4.363], [-2.517, 1.451, 5.907], [-3.776, 3.629, 5.907], [-1.259, 3.628, 5.907], [-3.775, -0.733, 5.904], [-1.258, -0.734, 5.905], [-5.036, -2.912, 5.905], [-5.038, 1.448, 5.909], [-3.779, 2.175, 6.42], [-1.258, 2.176, 6.421], [-3.777, -2.186, 6.424], [-5.036, -0.006, 6.42], [-2.517, 4.356, 6.42], [-2.514, -0.005, 6.419], [-0.002, -0.004, 6.418], [-3.77, 2.174, 7.966], [-1.258, 2.175, 7.967], [-3.771, -2.184, 7.969], [-5.032, -0.003, 7.966], [-2.514, 4.355, 7.967], [-2.514, -0.007, 7.967], [-6.289, 2.175, 7.965], [-1.256, 5.082, 8.459], [-3.772, 0.721, 8.451], [-1.255, 0.721, 8.448], [-5.034, -1.459, 8.448], [-2.515, 2.904, 8.454], [-5.029, 2.901, 8.45], [-2.512, -1.459, 8.455], [-1.252, 5.086, 9.561], [-3.767, 0.715, 9.553], [-1.256, 0.723, 9.55], [-5.034, -1.461, 9.55], [-5.036, 2.9, 9.552], [-2.52, 2.907, 9.558], [-2.505, -1.455, 9.556], [-2.532, 2.872, 12.324], [-0.554, 1.313, 12.334], [-5.229, -0.555, 12.334], [-2.171, 5.363, 12.334], [-2.892, 0.379, 12.335], [-3.251, -2.112, 12.334], [-4.87, 1.938, 12.335], [-1.095, 2.664, 14.387], [-3.071, 4.22, 14.387], [-3.431, 1.73, 14.387], [-1.453, 0.171, 14.389], [-5.769, 0.794, 14.389], [-4.151, -3.254, 14.389], [-3.791, -0.763, 14.39], [-2.174, 5.363, 16.451], [-4.871, 1.936, 16.451], [-0.555, 1.314, 16.451], [-2.533, 2.871, 16.451], [-3.252, -2.113, 16.451], [-5.231, -0.556, 16.451], [-2.893, 0.379, 16.451], [-1.277, 6.505, 18.521], [-3.975, 3.078, 18.521], [-4.694, -1.905, 18.521], [-1.637, 4.013, 18.521], [-2.356, -0.971, 18.521], [-4.334, 0.587, 18.521], [-1.996, 1.521, 18.521], [-4.156, -3.255, 20.591], [-3.077, 4.221, 20.59], [-3.796, -0.763, 20.59], [-5.774, 0.795, 20.59], [-1.459, 0.172, 20.59], [-3.437, 1.729, 20.591], [-1.099, 2.664, 20.59]]}, "structure_relaxed_in_r2scan": {"lattice_angstrom": [[-1.259, 6.541, 0.0], [-5.035, -4.361, 0.0], [-1.028, 2.983, 36.956]], "species": ["Cu", "Cu", "Cu", "Cu", "Cu", "Cu", "Cu", "Cu", "Cu", "Cu", "Cu", "Cu", "Cu", "Cu", "H", "H", "H", "H", "H", "H", "H", "C", "C", "C", "C", "C", "C", "C", "C", "C", "C", "C", "C", "C", "C", "C", "C", "C", "C", "C", "C", "C", "C", "C", "C", "C", "C", "C", "C", "C", "C", "C", "C", "C", "C", "C", "C", "C", "C", "C", "C", "C", "C", "C", "C", "C", "C", "C", "C", "C", "C", "C", "C", "C", "C", "C", "C", "C", "C", "C", "C", "C", "C", "C", "C", "C", "C", "C", "C", "C", "C", "C", "C", "C", "C", "C", "C", "C", "C", "C", "C", "C", "C", "C", "C", "C", "C", "C", "C", "C", "C", "C", "C", "C", "C", "C", "C", "C", "C", "C", "C", "C", "C", "C", "C", "C", "C", "C", "C", "C", "C", "C", "C", "C", "C", "C", "C", "C", "C", "C", "C", "C", "C", "C", "C", "C", "C", "H", "H", "H", "H", "H", "H", "H", "Cu", "Cu", "Cu", "Cu", "Cu", "Cu", "Cu", "Cu", "Cu", "Cu", "Cu", "Cu", "Cu", "Cu", "Cu", "Cu", "Cu", "Cu", "Cu", "Cu", "Cu", "Cu", "Cu", "Cu", "Cu", "Cu", "Cu", "Cu", "Cu", "Cu", "Cu", "Cu", "Cu", "Cu", "Cu"], "cartesian_positions_angstrom": [[-5.874, 0.488, -14.343], [-1.198, 2.357, -14.343], [-3.536, 1.423, -14.343], [-1.558, -0.136, -14.342], [-4.256, -3.561, -14.343], [-3.177, 3.915, -14.343], [-3.895, -1.069, -14.342], [-1.409, 6.239, -12.294], [-2.128, 1.255, -12.294], [-1.769, 3.747, -12.294], [-4.107, 2.812, -12.294], [-4.465, 0.321, -12.293], [-4.826, -2.17, -12.293], [-2.488, -1.237, -12.29], [-5.036, -1.462, -9.56], [-1.265, 0.719, -9.564], [-3.776, 0.723, -9.56], [-2.512, -1.46, -9.562], [-1.259, 5.076, -9.562], [-5.04, 2.902, -9.561], [-2.52, 2.901, -9.564], [-1.264, 0.717, -8.458], [-5.035, -1.464, -8.454], [-1.258, 5.078, -8.456], [-2.517, -1.458, -8.456], [-3.778, 0.719, -8.454], [-5.038, 2.899, -8.455], [-2.521, 2.9, -8.458], [-3.776, -0.736, -7.972], [-5.039, 1.446, -7.973], [-2.519, 1.446, -7.972], [-1.257, -0.738, -7.973], [-5.039, -2.918, -7.972], [-3.78, 3.63, -7.973], [-1.26, 3.624, -7.973], [-5.036, 1.447, -6.424], [-2.521, 1.443, -6.423], [-3.78, -0.735, -6.424], [-1.258, -0.737, -6.423], [-5.038, -2.917, -6.422], [-1.26, 3.624, -6.423], [-3.779, 3.627, -6.423], [-1.262, 2.17, -5.91], [-3.777, 2.173, -5.911], [-6.296, 2.171, -5.91], [-2.518, -0.011, -5.913], [-3.779, -2.189, -5.912], [-2.519, 4.35, -5.91], [-5.038, -0.007, -5.912], [-1.256, 2.174, -4.365], [-3.775, 2.177, -4.365], [-6.292, 2.173, -4.367], [-2.518, -0.007, -4.367], [-2.517, 4.358, -4.365], [-3.774, -2.185, -4.367], [-5.036, -0.008, -4.369], [-5.032, -1.461, -3.854], [-1.257, 5.08, -3.852], [-3.779, 0.72, -3.853], [-5.035, 2.904, -3.852], [-1.258, 0.72, -3.853], [-2.513, 2.904, -3.854], [-2.517, -1.46, -3.854], [-5.036, -1.454, -2.313], [-1.259, 5.088, -2.313], [-3.777, 0.727, -2.313], [-5.036, 2.907, -2.313], [-1.259, 0.727, -2.313], [-2.518, 2.907, -2.313], [-2.518, -1.454, -2.313], [-3.777, -0.727, -1.799], [-5.036, 1.454, -1.799], [-2.518, 1.454, -1.799], [-3.777, 3.634, -1.799], [-5.036, -2.907, -1.799], [-1.259, 3.634, -1.799], [-1.259, -0.727, -1.799], [-3.777, -0.727, -0.257], [-5.036, 1.454, -0.257], [-2.518, 1.454, -0.257], [-3.777, 3.634, -0.257], [-5.036, -2.907, -0.257], [-1.259, 3.634, -0.257], [-1.259, -0.727, -0.257], [-2.518, 0.0, 0.257], [-3.777, 2.18, 0.257], [-1.259, 2.18, 0.257], [-2.518, 4.361, 0.257], [-3.777, -2.18, 0.257], [-5.036, 0.0, 0.257], [-1.259, 6.541, 0.257], [-2.518, 0.0, 1.799], [-3.777, 2.18, 1.799], [-1.259, 2.18, 1.799], [-2.518, 4.361, 1.799], [-3.777, -2.18, 1.799], [-5.036, 0.0, 1.799], [-1.259, 6.541, 1.799], [-1.259, 0.727, 2.313], [-2.518, 2.907, 2.313], [-5.036, -1.454, 2.313], [-1.259, 5.088, 2.313], [-2.518, -1.454, 2.313], [-3.777, 0.727, 2.313], [-5.036, 2.907, 2.313], [-1.261, 0.73, 3.853], [-2.519, 2.91, 3.852], [-5.039, -1.451, 3.849], [-1.261, 5.09, 3.853], [-2.52, -1.452, 3.852], [-3.78, 0.731, 3.851], [-5.037, 2.91, 3.853], [-2.521, 1.458, 4.364], [-3.777, 3.636, 4.363], [-3.781, -0.724, 4.361], [-1.261, 3.636, 4.364], [-1.262, -0.724, 4.365], [-5.038, 1.457, 4.366], [-5.036, -2.903, 4.363], [-2.516, 1.465, 5.91], [-3.777, 3.643, 5.91], [-1.26, 3.646, 5.908], [-3.778, -0.716, 5.908], [-1.258, -0.718, 5.909], [-5.035, -2.895, 5.909], [-5.036, 1.464, 5.91], [-3.777, 2.189, 6.422], [-1.259, 2.193, 6.422], [-3.776, -2.17, 6.422], [-5.037, 0.011, 6.42], [-2.518, 4.372, 6.42], [-2.516, 0.01, 6.42], [-0.0, 0.011, 6.419], [-3.776, 2.186, 7.97], [-1.262, 2.188, 7.97], [-3.777, -2.17, 7.97], [-5.039, 0.008, 7.97], [-2.522, 4.369, 7.97], [-2.52, 0.008, 7.97], [-6.298, 2.19, 7.969], [-1.263, 5.096, 8.458], [-3.78, 0.733, 8.454], [-1.262, 0.736, 8.455], [-5.037, -1.446, 8.457], [-2.521, 2.915, 8.455], [-5.036, 2.916, 8.45], [-2.52, -1.446, 8.458], [-1.262, 5.095, 9.564], [-3.779, 0.732, 9.559], [-1.262, 0.733, 9.56], [-5.036, -1.443, 9.563], [-5.037, 2.915, 9.556], [-2.52, 2.916, 9.562], [-2.522, -1.448, 9.564], [-2.491, 2.853, 12.306], [-0.513, 1.295, 12.309], [-5.188, -0.574, 12.309], [-2.131, 5.345, 12.308], [-2.851, 0.362, 12.309], [-3.21, -2.13, 12.309], [-4.829, 1.919, 12.309], [-1.082, 2.686, 14.359], [-3.059, 4.243, 14.359], [-3.419, 1.752, 14.359], [-1.441, 0.194, 14.36], [-5.757, 0.817, 14.359], [-4.139, -3.232, 14.36], [-3.779, -0.741, 14.36], [-2.175, 5.379, 16.42], [-4.873, 1.953, 16.42], [-0.557, 1.33, 16.42], [-2.535, 2.887, 16.42], [-3.254, -2.097, 16.42], [-5.233, -0.539, 16.42], [-2.895, 0.395, 16.42], [-1.29, 6.504, 18.487], [-3.988, 3.078, 18.487], [-4.707, -1.906, 18.487], [-1.65, 4.012, 18.487], [-2.37, -0.972, 18.487], [-4.348, 0.586, 18.487], [-2.01, 1.52, 18.487], [-4.184, -3.273, 20.554], [-3.105, 4.203, 20.554], [-3.825, -0.781, 20.553], [-5.803, 0.776, 20.554], [-1.487, 0.153, 20.554], [-3.465, 1.711, 20.553], [-1.127, 2.645, 20.554]]}}], "notes_on_the_results": {"notes": ["at hole barriers under 0.59 eV the Fermi level is inside r²SCAN's own valence band, whose holes may hold the barrier up"]}, "run_times": ["structure search with the learned potential PET-MAD, 3 runs (116 to 189 atoms): 896 to 1,701 s each on 16 vCPUs (AMD EPYC).", "r²SCAN relaxation in our DFT code, 3 runs (116 to 189 atoms): 234 to 355 s each on 16 vCPUs (Intel Xeon).", "r²SCAN single point in our DFT code, 3 runs (116 to 189 atoms): 168 to 1,214 s each on 16 vCPUs (AMD EPYC)."]}